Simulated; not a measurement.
{"formula": "Pb5(PO4)3Cl", "space_group": "P6_3/m", "property": "the electronic and static permittivities, Born charges and optical vibrations at Γ", "method": {"name": "the dielectric response, starting from the crystal as relaxed in PBE+D3", "program": "our DFT code", "run_in": "PBE+D3", "as_run": ["Our DFT code calculated the response to a field and the vibrations at Γ by perturbation theory in PBE+D3, for the relaxed crystal."], "by_quantity": ["birefringence: PBE+D3, of the electrons alone, at long wavelengths; in size", "refractive index: PBE+D3, of the electrons alone, at long wavelengths"], "in_general": "Perturbation theory gives the electronic permittivity and, except in most magnets, the Born charges. Where it can't take the ground state's functional, another stands in. Harmonic vibrations give the ions' part. Against measurements, r²SCAN's electronic permittivity was typically 5% off (HSE06's 2%), at worst 31% high or 66% low, and the top frequency 3%. Across 120 crystals, r²SCAN's static permittivity was typically 4% off below 20, and 21% above. Our DFT code gives the electrons' response and force constants. A repeat uses VASP. Our own scripts take slopes where runs give only forces or Berry phases, impose symmetry and sum rules, find the modes, and apply Gonze and Lee's formulas."}, "notes": ["Our DFT code calculated the response to a field and the vibrations at Γ by perturbation theory in PBE+D3, for the relaxed crystal."], "caution": "Some of these results are doubtful; see the notes after them.", "values": {"electronic_permittivity": 4.39, "static_permittivity": null, "refractive_index": 2.096, "birefringence": 0.003, "lowest_optical_vibration_at_Γ_in_cm⁻¹": 24, "highest_vibration_at_Γ_without_the_longitudinal_shift_in_cm⁻¹": 1041, "highest_vibration_at_Γ_with_the_longitudinal_shift_in_cm⁻¹": 1041}, "structure": {"cell": {"a": 10.054, "c": 7.322}, "sites": [["Pb", "4f", "1/3", "2/3", 0.0036], ["Pb", "6h", 0.2538, 0.0069, 0.25], ["P", "6h", 0.4084, 0.3764, 0.25], ["O", "6h", 0.1445, 0.6613, 0.25], ["O", "6h", 0.5266, 0.1159, 0.25], ["O", "12i", 0.0896, 0.3601, 0.5785], ["Cl", "2b", 0, 0, 0]], "relaxed_in": "PBE+D3", "starting_structure": "a measured one from the Crystallography Open Database"}, "notes_on_the_results": {"notes": ["Electronic permittivity ε∞, with the ions held: 4.39 in the plane of a and b and 4.40 along c, with a mean of 4.39. Well below the gap and above the vibrations, the mean gives a refractive index of 2.096, and the birefringence is 0.003, with the higher index for a field along c.", "Born charges in e, as means over directions, with their range over an element's sites: Pb +3.47 to +3.49, P +3.67, O −2.33 to −2.17, Cl −1.83.", "The static permittivity is too unsure to count as a result. It rests on a polar vibration so soft, at 25 cm⁻¹, that a small error in the forces would change it by more than a fifth. As calculated, the static permittivity would be 24.9 in the plane of a and b and 121 along c, with a mean of 57.1. The polar vibrations' mean frequency, weighted by what each adds and taken over inverse squares, is only roughly 32 cm⁻¹.", "Optical vibrations at Γ, without the longitudinal shift, run from 24 to 1041 cm⁻¹, and number 123. The lowest one's kinetic energy is 91% Pb, and the highest one's 55% O and 44% P. With the field that a long polar wave brings, the polar vibrations reach 1039 cm⁻¹ at most, so the highest frequency is still the 1041 of one that isn't polar."], "on_the_method": {"caveats": ["The static permittivity is too unsure to count as a result. It rests on a polar vibration so soft, at 25 cm⁻¹, that a small error in the forces would change it by more than a fifth."]}}, "run_times": {"this_calculation": ["Our DFT code, PBE+D3 DFPT Γ-point phonons, permittivity and Born charges with their ground state (42 atoms, 36 k-points, 4×4×4 k-mesh for the field's response in a reduced basis): 25 min on 16 vCPUs (AMD EPYC)."]}}